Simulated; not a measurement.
{"what": "The least recoil energy that knocks Mg off a surface, as in sputtering and in the ion step of plasma atomic layer etching", "surface": "bare MgO(100), then modified (O replaced by 2 F: 1 in the cell, or 0.7 per nm²)", "kick": "It's given to the Mg atom, along the outward normal.", "series": "Other records change the material, its ending, the modifier, its coverage, the kicked atoms or the angle.", "method": "Born–Oppenheimer molecular dynamics in plane-wave PAW DFT, with r²SCAN in VASP, a cutoff of 400 eV and no dipole correction. It has Γ alone, Gaussian smearing of 0.08 eV, whose free energy it follows, and the PAW files F, Mg and O.", "search": "The kicked atoms are given one common velocity, and the rest start still, at 0 K. Velocity Verlet moves them on VASP's forces, with no thermostat and a time step that keeps each move under about 0.1 Å. As bonds stretch, the electrons are solved again from spin-polarised starts, and a lower state is taken. A trial near the threshold then goes back to about where that state became the lower. The energy that it still gains is added to the outward motion of the kicked atoms and their ligands. A trial ends once the leading atom has turned back, or has come clear, with whatever it carries, by 2.5 Å more than the covalent radii's sum and at least 4 Å, or by 0.8 Å less once it's over the whole slab and pulled by under 0.2 eV/Å. One that does neither in 1.6 ps or 700 steps, or that nears the slab's next image, counts as not leaving. One that is clear counts as leaving if it has energy to spare. That is its kinetic energy along the normal, less the binding that remains and the numerical drift of the total energy, of which a hot molecule, or one with atoms that weren't kicked, is charged only its rise's share. The binding comes from the slab and the fragment calculated apart, each neutral and as it stands. Kicks are tried until one that takes it off and one that doesn't lie within 6%. That assumes that a stronger kick never does less, which can fail where the atom runs into others or can take them with it. Where that seemed likely, a weaker kick was tried too.", "limits": "This is one site and one direction, and counts only the first flight. What leaves is taken to be neutral, and the electrons stay in their lowest state that was found. Their total spin is free to change, which a real flight may be too quick for, and would then cost more. There are no vibrations, which would spread the threshold, and no spin–orbit coupling, which would lower it for a heavy open-shell atom. It isn't the ion energy at which sputtering begins, since an ion passes on only part of its energy, and that has to be turned outwards.", "check_against_measurements": "Three thresholds in r²SCAN were checked against electron-beam damage. A threshold's largest part is the energy to free an atom, which was checked by 24 elements' cohesive energies, without zero-point or spin–orbit terms. In r²SCAN those are a mean of 0.36 eV (6%) off, and the differences between elements 0.51 eV (25%), of which 94% have the right sign. The three thresholds meet the marks that were set beforehand, and those differences miss theirs, of 20%. Neither check has a surface of this sort, so it's unchecked.", "slab": "Mg₄₈F₂O₄₇, over 141 Å². The slab was cut from the bulk crystal, with 3 planes, of which the lowest is held. Its back is bare and relaxed. The modified layer is the lowest, in r²SCAN+rVV10 in our DFT code, of those that learned potentials proposed after 5,326 trial structures. A plasma leaves a layer that is less ordered, and often thicker. Its lattice is r²SCAN+rVV10's, from our DFT code. Its free atoms were relaxed in r²SCAN in VASP, to a largest force of 0.04 eV/Å.", "threshold_in_r²SCAN": {"eV": 13.1, "between_eV": [12.73, 13.43], "found": "as the middle of those two kicks, to within 2.7%", "the_Mg_leaves_just_above_it_as": "Mg", "ratio_to_the_frozen_removal_energy": 1.2}, "the_kicked_atoms": {"about": "In r²SCAN, before the kick. Bonds are judged by distance, up to 1.25 times the covalent radii's sum, but none is counted between a compound's cations, and only one for an H on a non-metal. Bader's charges scatter by about 0.1 e between like atoms.", "kicked_mass_Da": 24.3, "depth_of_the_Mg_under_the_highest_atom_Å": 1.7, "bonds_to_the_rest_Å": {"Mg–O": [2.02, 2.06, 2.06, 2.08], "Mg–F": [2.06]}, "Bader_charges_e": {"the_kicked_Mg": 1.68, "mean_of_the_atoms_that_hold_it": {"F": -0.92, "O": -1.67}}, "the_slab's_gap_on_these_k_points_eV": 4.19}, "frozen_removal_energy": {"about": "The energy to take the kicked atoms far away with every atom frozen, theirs and the slab's, as single points on the r²SCAN structure. The slab and the free atoms are each neutral, and each the lowest that a few starting spins led to. The other methods start from r²SCAN's electronic states, and only rVV10 has long-range dispersion. Nothing relaxes, so it's more than a desorption energy.", "eV": {"r²SCAN": 10.87, "r²SCAN+rVV10": 11.01, "PBEsol": 10.32, "RPBE": 9.18, "HSE06": 11.0}, "the_methods": "agree that it costs energy", "spread_eV": 1.83, "spread_%_of_r²SCAN's": 16.8, "moments_in_r²SCAN_μB": {"free Mg": 0, "the slab that is left": 2.0}}, "trials_in_r²SCAN": [{"kick_eV": 12.73, "outcome": "the Mg turned back", "after_fs": 174, "steps_calculated": 80, "highest_rise_Å": 5.1, "gained_by_changes_of_spin_state_eV": 0.01, "drift_of_the_total_energy_%_of_the_kick": -0.9}, {"kick_eV": 13.43, "outcome": "Mg leaves", "after_fs": 116, "steps_calculated": 64, "highest_rise_Å": 5.54, "kinetic_energy_along_the_normal_eV": 0.9, "binding_that_remains_eV": 0.31, "spare_eV": 0.61, "gained_by_changes_of_spin_state_eV": 0.02, "drift_of_the_total_energy_%_of_the_kick": -0.1}, {"kick_eV": 15.51, "outcome": "Mg leaves", "after_fs": 75, "steps_calculated": 64, "highest_rise_Å": 5.27, "kinetic_energy_along_the_normal_eV": 3.27, "binding_that_remains_eV": 0.26, "spare_eV": 2.98, "gained_by_changes_of_spin_state_eV": 0.07, "drift_of_the_total_energy_%_of_the_kick": 0.2}], "the_slowest_flight_that_left": {"about": "In r²SCAN, after the kick of 13.43 eV. The rise, the kinetic energy and the pull are along the normal, for the centre of mass of the kicked atoms with any ligands that hung on them, less any that have broken away. Their moment is that within the PAW spheres, which hold only part of it.", "columns": ["fs", "rise_Å", "kinetic_energy_eV", "the_cell's_potential_energy_eV", "pull_back_eV_per_Å", "moment_μB"], "rows": [[5.28, 0.54, 12.57, 0.86, 2.75, 0.0], [10.85, 1.08, 10.63, 2.66, 4.39, 0.0], [15.96, 1.52, 8.52, 4.46, 4.96, 0.0], [23.02, 2.05, 5.91, 6.59, 4.71, 0.0], [31.63, 2.58, 3.94, 8.49, 2.69, 0.15], [40.14, 3.02, 2.97, 9.6, 1.84, 0.2], [52.06, 3.56, 2.1, 10.19, 1.46, 0.21], [66.31, 4.08, 1.45, 10.94, 0.84, 0.15], [79.98, 4.52, 1.19, 11.27, 0.44, 0.11], [97.74, 5.05, 1.01, 11.15, 0.26, 0.08], [115.73, 5.54, 0.9, 10.93, 0.2, 0.07]], "hardest_pull_eV_per_Å": 4.99, "at_a_rise_of_Å": 1.7, "as_Mg_comes_clear": {"angle_from_the_normal_deg": 16, "kinetic_energy_of_its_sideways_motion_eV": 0.08, "kinetic_energy_of_the_slab_eV": 1.51, "largest_move_of_an_atom_of_the_slab_Å": 0.83}}, "least_energy_of_a_particle_that_could_give_the_kick": {"about": "By the kinematics of one elastic head-on collision, from the r²SCAN threshold. They hold only for one direct hit from behind the atom, as by an electron that has crossed a thin foil, and aren't thresholds for a plasma's ions.", "an_ion_eV": {"He": 26.9, "Ne": 13.2, "Ar": 13.9, "Kr": 18.8, "Xe": 24.8}, "an_electron_keV": 129.0}, "tests_of_the_method": {"The frozen removal energy in r²SCAN on a shifted 2×2 mesh": {"eV": 10.94, "difference_eV": 0.07, "difference_%": 0.7}}, "structure": {"about": "In Å, with atoms counted from 0.", "cell": [[11.866, 0.0, 0.0], [0.0, 11.866, 0.0], [0.0, 0.0, 19.9]], "symbols": ["Mg", "Mg", "Mg", "Mg", "Mg", "Mg", "Mg", "Mg", "Mg", "Mg", "Mg", "Mg", "Mg", "Mg", "Mg", "Mg", "O", "O", "O", "O", "O", "O", "O", "O", "O", "O", "O", "O", "O", "O", "O", "O", "Mg", "Mg", "Mg", "Mg", "Mg", "Mg", "Mg", "Mg", "Mg", "Mg", "Mg", "Mg", "Mg", "Mg", "Mg", "Mg", "O", "O", "O", "O", "O", "O", "O", "O", "O", "O", "O", "O", "O", "O", "O", "O", "Mg", "Mg", "Mg", "Mg", "Mg", "Mg", "Mg", "Mg", "Mg", "Mg", "Mg", "Mg", "Mg", "Mg", "Mg", "Mg", "O", "O", "O", "O", "O", "O", "O", "O", "O", "O", "O", "O", "O", "O", "O", "F", "F"], "positions": [[11.847, 11.859, 2.04], [11.847, 2.96, 2.04], [11.847, 5.926, 2.04], [11.847, 8.892, 2.04], [2.948, 11.859, 2.04], [2.948, 2.96, 2.04], [2.948, 5.926, 2.04], [2.948, 8.892, 2.04], [5.915, 11.859, 2.04], [5.915, 2.96, 2.04], [5.915, 5.926, 2.04], [5.915, 8.892, 2.04], [8.881, 11.859, 2.04], [8.881, 2.96, 2.04], [8.881, 5.926, 2.04], [8.881, 8.892, 2.04], [1.464, 1.476, 2.0], [1.464, 4.442, 2.0], [1.464, 7.408, 2.0], [1.464, 10.375, 2.0], [4.431, 1.476, 2.0], [4.431, 4.442, 2.0], [4.431, 7.408, 2.0], [4.431, 10.375, 2.0], [7.397, 1.476, 2.0], [7.397, 4.442, 2.0], [7.397, 7.408, 2.0], [7.397, 10.375, 2.0], [10.364, 1.476, 2.0], [10.364, 4.442, 2.0], [10.364, 7.408, 2.0], [10.364, 10.375, 2.0], [1.473, 1.458, 4.139], [1.465, 4.443, 4.126], [1.474, 7.427, 4.139], [1.47, 10.375, 4.124], [4.409, 1.452, 4.144], [4.429, 4.442, 4.123], [4.412, 7.43, 4.144], [4.418, 10.375, 4.036], [7.404, 1.486, 4.101], [7.397, 4.443, 4.12], [7.404, 7.399, 4.1], [7.4, 10.376, 4.109], [10.368, 1.48, 4.11], [10.37, 4.443, 4.117], [10.367, 7.405, 4.11], [10.365, 10.375, 4.105], [11.831, 11.872, 4.099], [11.851, 2.96, 4.122], [11.851, 5.926, 4.122], [11.831, 8.878, 4.099], [2.96, 11.841, 4.149], [2.951, 2.953, 4.132], [2.952, 5.931, 4.132], [2.962, 8.908, 4.15], [5.922, 11.862, 4.109], [5.91, 2.954, 4.128], [5.911, 5.93, 4.127], [5.922, 8.888, 4.109], [8.875, 11.86, 4.113], [8.882, 2.963, 4.113], [8.882, 5.923, 4.113], [8.874, 8.892, 4.113], [11.809, 11.85, 6.171], [11.847, 2.957, 6.199], [11.846, 5.924, 6.199], [11.81, 8.896, 6.171], [2.832, 11.818, 6.457], [2.942, 2.947, 6.204], [2.943, 5.934, 6.205], [2.834, 8.927, 6.455], [5.989, 11.929, 6.165], [5.917, 2.966, 6.199], [5.916, 5.916, 6.199], [5.989, 8.82, 6.166], [8.89, 11.86, 6.184], [8.89, 2.964, 6.188], [8.888, 5.923, 6.187], [8.888, 8.89, 6.184], [1.468, 4.442, 6.239], [1.447, 7.406, 6.268], [1.343, 10.373, 6.125], [4.433, 4.441, 6.244], [4.436, 7.463, 6.272], [7.415, 1.49, 6.228], [7.399, 4.443, 6.236], [7.413, 7.395, 6.227], [7.371, 10.375, 6.239], [10.357, 1.477, 6.228], [10.364, 4.442, 6.236], [10.356, 7.407, 6.228], [10.322, 10.374, 6.223], [4.436, 13.283, 6.272], [1.447, 13.341, 6.268], [3.181, 10.376, 7.864], [4.646, 10.374, 6.007]], "held_atoms": [0, 1, 2, 3, 4, 5, 6, 7, 8, 9, 10, 11, 12, 13, 14, 15, 16, 17, 18, 19, 20, 21, 22, 23, 24, 25, 26, 27, 28, 29, 30, 31], "kicked_atoms": [72], "direction_of_the_kick": [0, 0, 1], "moves_of_over_0.2_Å_by_the_end_of_the_trial_at_13.43_eV": {"Mg 40": [-0.06, -0.07, 0.19], "Mg 68": [0.27, 0.0, 0.36], "Mg 72": [-0.37, 0.19, 5.54], "Mg 73": [-0.04, -0.05, 0.22], "Mg 76": [-0.17, -0.09, 0.25], "O 85": [0.14, 0.06, 0.16], "O 88": [0.1, -0.18, -0.01], "O 93": [-0.19, 0.16, -0.01], "F 95": [0.21, 0.55, 0.59], "F 96": [-0.24, -0.16, 0.08]}}, "run_times": ["r²SCAN relaxation in VASP (97 atoms): 512 s on 16 vCPUs (AMD EPYC).", "single point in VASP (r²SCAN), 6 runs (96 to 97 atoms): 75 to 1,552 s each on 16 vCPUs (AMD EPYC, Intel Xeon).", "single points of a free atom or molecule in VASP, in several spin states (r²SCAN) (1 atoms): 22 s on 16 vCPUs (AMD EPYC).", "a leg of a r²SCAN trajectory in VASP, 13 runs (97 atoms): 2,730 to 7,401 s each on 16 vCPUs (AMD EPYC).", "single points in VASP (r²SCAN, r²SCAN+rVV10, PBEsol, RPBE), 2 runs (96 to 97 atoms): 172 to 463 s each on 16 vCPUs (AMD EPYC, Intel Xeon).", "single points of a free atom or molecule in VASP, in several spin states (r²SCAN, r²SCAN+rVV10, PBEsol, RPBE) (1 atoms): 121 s on 16 vCPUs (Intel Xeon).", "r²SCAN single point in VASP, with Bader's charges by critic2 (97 atoms): 257 s on 16 vCPUs (AMD EPYC).", "single points in VASP (r²SCAN, HSE06), 2 runs (96 to 97 atoms): 378 to 1,967 s each on 16 vCPUs (AMD EPYC).", "single points of a free atom or molecule in VASP, in several spin states (r²SCAN, HSE06) (1 atoms): 31 s on 16 vCPUs (AMD EPYC)."]}